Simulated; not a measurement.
{"formula": "PrCrO4", "space_group": "I4_1/amd", "property": "dielectric response", "method": {"name": "r²SCAN+U (U = 1 eV on Cr) finite displacements for the vibrations and the Born charges, by forces and Berry phases, and HSE06 perturbation theory for the electronic permittivity, at 0 K, in its magnetic order", "program": "our DFT code", "known_error": "In our tests of this method on magnetic insulators in which HSE06 gave a value, most of them with a U, the electronic permittivity was typically 5% from the measured one (12 crystals, whose mean errors reached 10%), and the static one typically 7% (15, many measured at room temperature, whose mean errors reached 21%), but no tested crystal had 4f in the core."}, "notes": ["Perturbation theory here doesn't take r²SCAN with spin, so the electronic permittivity is HSE06's, on the same structure.", "The indices and the reflectance, at normal incidence, hold well below the gap and above the vibrations, and the polarisability is by Clausius and Mossotti's relation. A single permittivity is a mean over directions, and the single index and the reflectance follow from the mean electronic permittivity. The principal indices are listed lowest first, and the birefringence is their spread.", "Tensors have x along a and y in the plane of a and b, and a Born tensor is that of the atom at its site's listed position, with a row for each direction of the field.", "The listed frequencies are harmonic, at Γ and transverse, with each degenerate set given once, and a negative one is imaginary. Stability away from Γ wasn't calculated.", "The remaining notes are on the crystal's structure and ground state.", "Pr is calculated as trivalent, with its 4f electrons held in the core, so their moment and levels are left out. Its PAW file is pslibrary's, regenerated with an added f projector that was set by agreement with VASP.", "Pr's filled 4f level can really lie above the anions' bands, and narrow the gap greatly.", "r²SCAN+U can choose the wrong magnetic order, or give one to a crystal that really has none."], "caution": "Some of these results are doubtful; see the notes after them.", "values": {"static_permittivity": null, "electronic_permittivity": 3.91, "ionic_permittivity": null, "refractive_index": 1.98, "principal_refractive_indices": [1.913, 1.913, 2.098], "birefringence": 0.186, "reflectance_below_the_gap": 0.108, "electronic_polarisability_Å3_per_formula_unit": 10.3, "static_permittivity_tensor": null, "electronic_permittivity_tensor": [[3.66, 0, 0], [0, 3.66, 0], [0, 0, 4.4]], "born_charges_e": [{"site": "Pr", "mean": 4.6, "tensor": [[4.27, 0, 0], [0, 4.27, 0], [0, 0, 5.26]]}, {"site": "Cr", "mean": 3.87, "tensor": [[3.79, 0, 0], [0, 3.79, 0], [0, 0, 4.02]]}, {"site": "O", "mean": -2.12, "tensor": [[-0.92, 0, 0], [0, -3.12, -1.22], [0, -1.08, -2.32]]}], "infrared_active_frequencies_cm-1": [161, 242, 276, 286, 468, 726, 847], "permittivity_that_each_adds": null, "other_optical_frequencies_cm-1": [-90, 81, 108, 122, 128, 151, 155, 242, 249, 367, 404, 468, 491, 765, 855, 866, 879], "highest_polar_longitudinal_frequency_cm-1": 963}, "structure": {"origin_choice": 2, "cell": {"a": 7.38, "c": 6.451}, "sites": [["Pr", "4a", 0, 0.75, 0.125], ["Cr", "4b", 0, 0.25, 0.375], ["O", "16h", 0, 0.074, 0.2056]], "relaxed_in": "r²SCAN+U (U = 1 eV on Cr)", "starting_structure": "a measured one from the Crystallography Open Database"}, "ground_state": {"method": "r²SCAN+U", "program": "our DFT code", "energy_above_hull_meV_per_atom": 1, "magnetic_order_without_4f_moments": "antiferromagnetic"}, "notes_on_the_results": {"notes": ["The static permittivity is too unsure to count as a result. A vibration at Γ is imaginary, at 90i cm⁻¹, so in r²SCAN+U the crystal would distort, unless zero-point motion or heat holds it. The ions' response holds only at a minimum. Moving the atoms along the vibration at 90i cm⁻¹ would lower the space group to Fddd. As calculated, the static permittivity would be 10.8 in the plane of a and b and 11.5 along c, with a mean of 11.0.", "The lowest optical vibration's kinetic energy is 100% O, and the highest one's 100% O.", "Where the gap without exact exchange is narrow or closed, as it is here, HSE06's electronic permittivity can be far off.", "The structure's symmetry forbids piezoelectricity.", "For comparison, the crystal was relaxed again and calculated wholly in PBEsol, with a U of 2.8 eV on Cr. Its volume there is 1.4% smaller. Its gap on the k-mesh is then 0.41 eV. That gives a mean electronic permittivity of 4.80 and no firm static one, with the lowest vibration at 401i cm⁻¹. That relaxation, and any run in PBEsol with phonons or Berry phases, count in this record's times, but not in its values.", "The remaining notes are on the crystal's structure and ground state.", "In our tests on oxides of tetravalent or pentavalent Cr, so narrow a gap in r²SCAN with a U was typically a quarter of HSE06's. So it may be several times too narrow, though the only one that we could set against measurement was too wide."]}, "run_times": {"this_property": ["Our DFT code, r²SCAN+U finite-difference Γ-point phonons with their ground state (12 atoms, 6×6×6 k-mesh, spin-polarised): 6.3 min on 16 vCPUs (AMD EPYC).", "Our DFT code, r²SCAN+U single point with Berry-phase polarisation, 3 runs (12 atoms, 6×6×6 k-mesh, spin-polarised): 21 to 56 s each on 4 vCPUs, summing to 1.8 min.", "Our DFT code, r²SCAN+U single point with Berry-phase polarisation, 6 runs (12 atoms, 6×6×6 k-mesh, spin-polarised): 17 to 39 s each on 16 vCPUs (AMD EPYC), summing to 2.5 min.", "Our DFT code, HSE06 single point (12 atoms, 45 k-points, spin-polarised): 11 min on 16 vCPUs (AMD EPYC).", "Our DFT code, HSE06 DFPT permittivity and Born charges with their ground state (12 atoms, 45 k-points, spin-polarised): 14 min on 32 vCPUs (AMD EPYC).", "Our DFT code, PBEsol+U single point, 5 runs (12 atoms, spin-polarised): from 6 s (3×3×3 k-mesh, light settings) to 23 s (6×6×6 k-mesh) on 4 vCPUs (AMD EPYC), summing to 56 s.", "Our DFT code, PBEsol+U search for the lowest filling of the orbitals, 2 runs (12 atoms, 3×3×3 k-mesh, spin-polarised, light settings): 6 to 58 s each on 4 vCPUs (AMD EPYC).", "Our DFT code, PBEsol+U relaxation (12 atoms, 5×5×5 k-mesh, spin-polarised, 5 steps): 53 s on 4 vCPUs (AMD EPYC).", "Our DFT code, PBEsol+U single point with band energies (12 atoms, 6×6×6 k-mesh, bands at 95 k-points, spin-polarised): 17 s on 16 vCPUs (AMD EPYC).", "Our DFT code, PBEsol+U single point with band energies, 2 runs (12 atoms, 6×6×6 k-mesh, spin-polarised): 21 s (bands at 13 k-points) and 29 s (bands at 17 k-points) on 4 vCPUs (AMD EPYC).", "Our DFT code, PBEsol+U DFPT Γ-point phonons, permittivity and Born charges with their ground state (12 atoms, 6×6×6 k-mesh, 6×6×6 k-mesh for the field's response in a reduced basis, 800-point k-mesh for the sum of the electric susceptibility, spin-polarised): 7.7 min on 16 vCPUs (AMD EPYC).", "Together these used 15 vCPU-hours."]}}